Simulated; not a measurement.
{"formula": "LaSb3Te6", "space_group": "P2_1/m", "property": "point defect", "of": {"defect": "Te on Sb's site", "site": ["Sb", "2e", 0.9508, 0.25, 0.6917]}, "method": {"name": "HSE06 supercell at one k-point, with the atoms held where r²SCAN+rVV10 left them after a search in PBEsol, and corrected for its size", "program": "VASP 6.6.1, with our DFT code for the band gap and the permittivities, and pydefect 0.10.1 for the correction"}, "notes": ["Charges from +1 to −1 were calculated, in a supercell of 60 atoms whose images lie 12.9 Å apart. There, at one mean-value k-point, away from Γ, VASP relaxed 13 defect structures with PBEsol, and then, with r²SCAN+rVV10, the best at each charge that the defect held. A relaxation stops, often at its first step in the second functional, once it is predicted to gain under 4 meV more in the first or 8 meV in the second, and that gain is counted. One that runs out of steps may have up to 50 meV left. The size correction (after Kumagai and Oba) uses a static permittivity of 23 to 55 by axis. Of three sites it is on the one that is lowest at a charge of +1, by 0.09 and 0.18 eV in PBEsol. Its other charges were started only there, and on another site its levels may differ.", "Only the nearest neighbours are listed, so longer bonds may be left out.", "The remaining notes are on the crystal's structure and ground state.", "Without spin–orbit coupling, a narrow gap in r²SCAN+rVV10 of a compound of Sb, Te, Hg or Tl can be too wide as well as too narrow.", "With spin–orbit coupling a gap in r²SCAN+rVV10 is usually too narrow, so it needn't be nearer the real one than the gap without."], "caution": "The crystal's structure or ground state is in some doubt; see the notes after the results.", "values": {"host_band_gap_eV": 0.83, "stable_charges": [1, -1], "further_charges_may_be_stable": true, "transition_levels": [{"charges": "+1/-1", "above_valence_band_eV": 0.45, "below_conduction_band_eV": 0.38}]}, "structure": {"cell": {"a": 13.04, "b": 4.298, "c": 13.028, "beta": 109.71}, "sites": [["La", "2e", 0.1941, 0.25, 0.0425], ["Sb", "2e", 0.3466, 0.25, 0.4537], ["Sb", "2e", 0.6073, 0.25, 0.1432], ["Sb", "2e", 0.9508, 0.25, 0.6917], ["Te", "2e", 0.1286, 0.25, 0.476], ["Te", "2e", 0.2346, 0.25, 0.798], ["Te", "2e", 0.5659, 0.25, 0.3867], ["Te", "2e", 0.6013, 0.25, 0.9208], ["Te", "2e", 0.756, 0.25, 0.7456], ["Te", "2e", 0.9743, 0.25, 0.1141]], "relaxed_in": "r²SCAN+rVV10", "starting_structure": "a guess, made by putting other elements into a known structure and scaling its cell"}, "ground_state": {"method": "r²SCAN+rVV10", "program": "our DFT code", "energy_above_hull_meV_per_atom": 33, "magnetic_order": "none"}, "notes_on_the_results": {"notes": ["VASP then ran HSE06 on three of the defect's structures and on the perfect cell, with the atoms held. Those are the states that were stable in r²SCAN or might become so, and the hybrid hasn't tested any other charge. The valence-band top is the perfect cell's highest level, moved by r²SCAN's step from its k-point to the true top, and the gap of 0.8 eV is HSE06's by our DFT code. These values leave out spin–orbit coupling, which narrows the ground state's gap by 0.18 eV.", "As the Fermi level rises through the gap, the defect's charge goes from +1 to −1. (+1/−1) lies 0.45 eV above the valence-band top and 0.38 eV below the conduction-band bottom. It takes more than one electron at once, but there the charge 0 lies 0.03 eV higher, so near that a negative U isn't shown.", "Counting from the valence-band top, the study from r²SCAN+rVV10's energies, in the same gap, has (+1/0) at 0.46 eV; (0/−1) at 0.48 eV.", "At a charge of +1, it has 6 Te at 2.93 to 3.51 Å, where Sb had 6 Te at 2.86 to 3.49 Å. At a charge of −1, it has 5 Te at 2.87 to 3.49 Å, where Sb had 6 Te at 2.86 to 3.49 Å (of which 1 Te is now 3.63 Å away).", "The remaining notes are on the crystal's structure and ground state.", "The ground state's band edges weren't searched for again with spin–orbit coupling, so its gap with that may be too wide."], "on_the_method": {"known_error": "This sort of defect wasn't checked systematically, but donors' levels deeper than 0.1 eV were 0.3 eV from measured ones on average, and anion vacancies' 0.5 eV."}}, "run_times": {"this_property": ["Our DFT code, r²SCAN single point (20 atoms, 18 k-points): 24 s on 4 vCPUs (AMD EPYC).", "Our DFT code, r²SCAN single point (20 atoms, 56 k-points): 14 s on 16 vCPUs (AMD EPYC).", "Our DFT code, r²SCAN single point with band energies, 5 runs (20 atoms): from 13 s (36 k-points, bands at 4 k-points) to 44 s (40 k-points, bands at 86 k-points) on 16 vCPUs, summing to 2.1 min.", "Our DFT code, HSE06 single point with band energies (20 atoms, 18 k-points, bands at 3 k-points): 3.8 min on 32 vCPUs (Intel Xeon).", "Our DFT code, r²SCAN DFPT Γ-point phonons, permittivity and Born charges with their ground state (20 atoms, 56 k-points, 312-point k-mesh for the density and further k-points of its own for the field's response): 5.5 min on 32 vCPUs (AMD EPYC).", "pydefect, finite-size charge corrections, 14 runs: 2 to 3 s each on 4 vCPUs (AMD EPYC), summing to 32 s.", "Its runs, timed or not, include those on the perfect crystal, and the semilocal search for the defect's structures."]}}